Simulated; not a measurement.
{"formula": "LiBr", "space_group": "Fm-3m", "property": "the optical frequencies, with the atoms that move in each", "method": {"name": "lattice dynamics at Γ, starting from the crystal as relaxed in r²SCAN+rVV10", "program": "our DFT code", "run_in": "r²SCAN+rVV10", "as_run": ["Our DFT code calculated the vibrations at Γ from displacements in r²SCAN+rVV10, for the relaxed crystal."], "in_general": "The harmonic frequencies at the zone centre of the primitive cell are calculated in the ground state's own method and magnetic order, for a metal or an insulator. They leave out the longitudinal shift, anharmonicity and the rest of the zone, so they can't show that a crystal is stable. Against 15 or more crystals' measurements, r²SCAN's and HSE06's highest frequency was typically 2 or 3% off, more if soft. Our DFT code gives the force constants, or VASP the forces on displaced atoms, from which our own scripts take them. The scripts impose the crystal's symmetry and the acoustic sum rule, and find the modes."}, "notes": ["Our DFT code calculated the vibrations at Γ from displacements in r²SCAN+rVV10, for the relaxed crystal."], "structure": {"cell": {"a": 5.438}, "sites": [["Li", "4a", 0, 0, 0], ["Br", "4b", 0.5, 0.5, 0.5]], "relaxed_in": "r²SCAN+rVV10", "starting_structure": "a measured one from the Crystallography Open Database"}, "values": {"lowest_optical_vibration_at_Γ_in_cm⁻¹": 176, "highest_vibration_at_Γ_without_the_longitudinal_shift_in_cm⁻¹": 176}, "notes_on_the_results": {"notes": ["Optical vibrations at Γ in cm⁻¹: 176 (×3). Its kinetic energy is 92% Li. In a polar crystal these are the transverse frequencies.", "Each element's frequency in cm⁻¹, if one of its atoms moved in every primitive cell, all in step, with the other atoms held, as a root mean square over sites and directions: Li 169 and Br 50. That leaves out the forces between an atom and its own copies, the nearest 3.8 Å away, so an atom that moved alone could be far faster. The root mean square of all the frequencies at Γ, with the three acoustic ones as zero, is 125 cm⁻¹."]}, "run_times": {"this_calculation": ["Our DFT code, r²SCAN+rVV10 finite-difference Γ-point phonons with their ground state (2 atoms, 6×6×6 k-mesh): 38 s on 4 vCPUs (Intel Xeon)."]}}